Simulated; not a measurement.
{"formula": "Cs3Dy2TmSe6", "space_group": "C2/m", "property": "refractive index and optical absorption", "method": {"name": "r²SCAN+rVV10 by independent particles, moved to HSE06's gap, without excitons, local fields, phonons or spin–orbit coupling", "program": "our DFT code", "known_error": "We have no test with 4f electrons held in the core, and in our tests on 54 other crystals with direct gaps over 1.2 eV, it missed the refractive index measured below the gap by 3% on average."}, "notes": ["The 4f electrons of Dy and Tm are held in the core, so every transition from or to them is missing, and the real crystal can absorb light below these onsets.", "The onsets share the error of HSE06's gap. In our tests on six semiconductors with 4f electrons in the core, HSE06's gap was narrower than the measured one, mostly an edge of absorption, by 0.35 eV on average and by up to 0.6.", "Coordinates of k are in the reciprocal axes of the conventional cell.", "The remaining notes are on the crystal's structure and ground state.", "Dy and Tm are calculated as trivalent, with their 4f electrons held in the core, so those moments and levels are left out. Their PAW files are pslibrary's, regenerated with an added f projector that was set by agreement with VASP.", "Tm's empty 4f level may really lie below the conduction band, and narrow the gap.", "The gap in r²SCAN+rVV10 is usually too narrow, unless a real 4f level lies inside it."], "structure": {"cell": {"a": 7.246, "b": 12.552, "c": 8.651, "beta": 106.21}, "sites": [["Cs", "2a", 0, 0, 0], ["Cs", "4g", 0, 0.3324, 0], ["Dy", "4h", 0, 0.1666, 0.5], ["Tm", "2d", 0, 0.5, 0.5], ["Se", "4i", 0.2319, 0, 0.6861], ["Se", "8j", 0.2269, 0.3349, 0.6856]], "relaxed_in": "r²SCAN+rVV10", "starting_structure": "a calculated one from the Alexandria database"}, "values": {"refractive_index_at_long_wavelengths": 2.28, "electronic_permittivity": 5.22, "refractive_index_at_589_nm": 2.42, "refractive_index_at_589_nm_by_polarisation": {"perpendicular to the ab plane": 2.36, "along b": 2.45, "along a": 2.45}, "birefringence_at_long_wavelengths": 0.066, "birefringence_at_589_nm": 0.093, "abbe_number": 11, "onset_of_direct_absorption_at_1_per_μm_eV": 3.35, "onset_above_band_gap_eV": 0.78, "onset_of_direct_absorption_at_10_per_μm_eV": 3.43, "direct_absorption_at_589_nm_per_μm": 0, "efficiency_of_an_ideal_solar_cell_0.5_μm_thick_by_direct_absorption_percent": 1.5}, "ground_state": {"method": "r²SCAN+rVV10", "program": "our DFT code", "energy_above_hull_meV_per_atom": 2, "magnetic_order_without_4f_moments": "none"}, "notes_on_the_results": {"notes": ["Every transition is moved up by 0.52 eV, which makes the least direct gap 3.05 eV, as in HSE06. The band gap in HSE06 is 2.56 eV, and without phonons nothing is absorbed between the two.", "The transition across r²SCAN+rVV10's least direct gap, at a point near k = (0.51, 0.3, −0.45), is forbidden or nearly so: its Kane energy 2|p|²/m is under 0.01 eV. The first transition at that point whose mean Kane energy is 1 eV or more lies 0.39 eV higher.", "The polarisations' onsets lie close together: their spread, from where one reaches 1 per μm to where all do, is 0.02 eV.", "Up to 10 eV, the mean ε₂, smoothed by 0.1 eV, has peaks of 7.1 at 4.1 eV and 8.4 at 7.2 eV.", "Sunlight (AM1.5G) offers 5.4 mA/cm² above the band gap of 2.56 eV, of which a film 500 nm thick on a mirror, with no reflection at its front, absorbs 0.7 by direct transitions. With only the radiative loss of a perfect absorber with that gap, a film's efficiency would be 1.5%. With so indirect a gap a real film also absorbs with a phonon's help, as silicon does, and could be far more efficient."]}, "run_times": {"this_property": ["Our DFT code, HSE06 single point with band energies (12 atoms, 30 k-points, bands at 4 k-points): 4.6 min on 16 vCPUs (Intel Xeon).", "Our DFT code, r²SCAN+rVV10 single point with independent-particle optics (12 atoms, 48 k-points, 159 bands, k·p interpolation between the k-points): 2.2 min on 4 vCPUs (Intel Xeon).", "Our DFT code, r²SCAN+rVV10 single point with independent-particle optics (12 atoms, 48 k-points, 1 k-point for the optics, 43 empty bands): 51 s on 4 vCPUs (Intel Xeon).", "Together these used 86 vCPU-minutes."]}}